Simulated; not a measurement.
{"formula": "Tl2Ni3Se4", "space_group": "Fmmm", "property": "spin–orbit splittings at the band edges", "method": {"name": "r²SCAN with spin–orbit coupling", "program": "dft", "known_error": "In our tests on 11 semiconductors with no atom heavier than tellurium, r²SCAN's split-off energies were typically 5% under the measured ones (in Carrier and Wei, arXiv:cond-mat/0403409), while its gaps are usually too narrow, and its spin splittings have had only one test against measurement (Sakano et al., arXiv:1205.3005)."}, "notes": ["The bands, and so the gap, were made self-consistent with spin–orbit coupling, with no atom moved.", "The crystal has an inversion, which with time reversal keeps every level twofold, so no band's spins are split.", "Coordinates of k are in the reciprocal axes of the conventional cell."], "caution": "The crystal's structure or ground state is in some doubt; see the notes after the results.", "values": {"r²SCAN_gap_without_the_coupling_eV": 0.27, "r²SCAN_gap_with_the_coupling_eV": 0.22, "valence_top_at": "near k = (0.65, 0.02, 0.02)", "conduction_bottom_at": "near k = (0.35, 0.99, 0.39)", "valence_spin_splitting_meV": 0, "valence_spin_splitting_coefficient_α_eV_Å": 0, "conduction_spin_splitting_meV": 0, "conduction_spin_splitting_coefficient_α_eV_Å": 0}, "structure": {"cell": {"a": 6.02, "b": 10.559, "c": 12.845}, "sites": [["Tl", "8i", 0, 0, 0.3594], ["Ni", "4a", 0, 0, 0], ["Ni", "8e", 0.25, 0.25, 0], ["Se", "16m", 0, 0.1649, 0.1193]], "relaxed_in": "r²SCAN", "starting_structure": "a calculated one from the Alexandria database"}, "ground_state": {"method": "r²SCAN", "program": "dft", "energy_above_hull_meV_per_atom": 9, "magnetic_order": "none"}, "notes_on_the_results": {"notes": ["Without the coupling, neither edge is a threefold level that lies clear of the other bands, so no split-off energy is given.", "The remaining notes are on the crystal's structure and ground state.", "Without spin–orbit coupling, a narrow gap in r²SCAN of a compound of Sb, Te, Hg or Tl can be too wide as well as too narrow."]}, "run_times": {"this_property": ["r²SCAN+SOC single point with band energies (9 atoms, 96 k-points, with a search for the band edges over many further k-points): 12 s on 16 vCPUs (Intel Xeon)."]}}